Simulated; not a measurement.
{"material": "amorphous SiO₂/largely crystalline HfO₂ with an oxide layer of 50% Ga and 50% Sn", "family": "dipole layers between amorphous silica and largely crystalline hafnia", "design": {"dopant": "Sn", "codopant": "Ga", "share": 50}, "added_cations_1e14_per_cm2": {"Ga": 3.63, "Sn": 3.63}, "method": "Learned potentials made this structure. NEP89 quenched the two films, and PET-MAD relaxed them, and then, with every mass set to 25 u, melted the middle of the stack at 5000 K, held it at 3200 K for 4.5 ps, cooled it to 1400 K in 9 ps and then to 100 K, and relaxed it. r²SCAN at 500 eV (PAW, Γ point, dipole correction) then relaxed it for up to 12 steps, towards 0.12 eV/Å. Atoms tagged 0 stayed where the potentials put them, and those tagged 2 moved as one body. The undoped stacks' and crystalline oxides' values were calculated beforehand in the DFT code, with the same PAW files. A threshold shift is the vacuum step of a blank, which is the same stack with a layer of HfO₂, less this stack's.", "check_against_measurements": "This method missed its check: for six elements, differences between mean shifts were 0.32 V off, where 0.25 was allowed and predicting no change gives 0.44. That supports a large change's direction, and not its size. The other quantities are unchecked. No measured shift was compared for Ga. No measured shift was compared for Sn.", "limits": "There is no silicon channel, gate metal or fixed charge, and the layer was put at the interface by hand. The potentials have no explicit long-range electrostatics. PET-MAD's energies favour large dipoles more than r²SCAN's do, so it probably exaggerates differences between layers. The slab's free faces can set its gap. The melt's height is fixed by an assumed volume for each oxide, which the added thickness mostly repeats.", "note": "This is one small glass. Its step scatters from glass to glass by 0.6 to 1.2 V, depending on the layer, so only the mean of many is a prediction. A state's shares are as the DFT code divides it among the atoms, and another division would give other shares.", "zero_of_the_shifts": "The blank only adds HfO₂ to HfO₂, which should shift nothing, yet its vacuum step lies 0.26 ± 0.05 V from that of the stack with no layer, for an unknown cause. So the zero of these shifts is unsure by about that much, and those from the blank were mostly more negative than the measured ones.", "threshold_shift_of_all_cells_V": {"mean": 0.035, "standard_error": 0.071, "cells": 122, "mean_from_the_stack_with_no_layer": 0.296}, "r2SCAN": {"vacuum_step_hafnia_less_silica_eV": -0.26, "slab_gap_eV": 0.746, "highest_filled_state_shares": {"Si": 0.0, "O": 0.94, "Hf": 0.06, "Ga": 0.0, "Sn": 0.0}, "lowest_empty_state_shares": {"Si": 0.01, "O": 0.54, "Hf": 0.02, "Ga": 0.03, "Sn": 0.41}, "threshold_shift_V": -0.901, "largest_force_left_eV_per_angstrom": 0.65, "dopants": {"Ga": {"effective_coordination_number": 4.08, "oxygen_bond_angstrom": 1.893, "share_of_its_oxygens_on_Si": 0.43, "share_of_its_oxygens_on_Hf": 0.57}, "Sn": {"effective_coordination_number": 4.77, "oxygen_bond_angstrom": 2.044, "share_of_its_oxygens_on_Si": 0.13, "share_of_its_oxygens_on_Hf": 0.67}}, "Si_O_Si_bridges": 44, "oxygens_on_one_Si": 8, "O_O_bonds": 0}, "structure_from_the_learned_potentials": {"cell_angstrom": [10.5, 10.5, 29.0], "elements": "Si Si O O Si O Si O Si Si O O O O O O Si O O Si O O Si O O O O O Si O O O O Si O O Si Si O O Si O Si Si O O Si Si O O O O O O Si O O O O O O O Si O O Si O Si Si O O Si O O O O O O Hf O Hf O O O Hf O O O O O O O Hf O O Hf O O O Hf O Hf Hf Hf Hf O Hf O Hf Hf O Hf O O O O O Hf O O Hf Hf O O Hf Hf O O O O O O O O O Hf Hf O O O Hf O Hf Hf Ga O O O O Sn Ga Sn O O O O O O O O Sn Ga Ga O O Sn", "tags": "0101000011100001110111100100111111100110000111000101011000111001111011102221111221112111112212221111212212212112212121122121211112111222112111121111111111111111111111", "positions_angstrom": [[4.026, 0.804, 6.008], [7.105, 3.557, 11.987], [7.85, 9.579, 5.162], [8.152, 5.9, 9.647], [6.425, 9.243, 5.92], [7.815, 1.216, 8.376], [9.622, 6.257, 5.837], [5.628, 2.714, 8.655], [4.83, 7.932, 10.913], [2.63, 2.566, 10.449], [1.708, 5.511, 11.313], [0.784, 2.546, 5.317], [5.471, 4.987, 5.368], [0.204, 5.222, 5.137], [9.85, 6.064, 7.456], [6.12, 7.511, 9.962], [6.82, 1.962, 9.484], [1.839, 10.001, 9.457], [6.724, 6.075, 7.429], [6.664, 6.229, 9.075], [0.015, 4.341, 9.559], [3.528, 3.845, 10.04], [0.565, 4.401, 11.086], [9.876, 7.841, 5.49], [8.093, 5.905, 5.328], [4.413, 9.477, 10.592], [2.8, 4.302, 5.256], [1.184, 4.244, 7.33], [8.505, 5.887, 11.244], [6.13, 0.836, 10.416], [1.496, 6.414, 8.889], [2.088, 2.033, 9.032], [7.959, 3.005, 13.275], [4.693, 4.007, 8.942], [5.666, 5.085, 9.575], [3.598, 0.368, 7.541], [8.024, 10.09, 8.285], [2.112, 6.742, 10.359], [4.907, 7.889, 12.537], [4.524, 2.376, 5.852], [1.084, 0.961, 5.62], [5.212, 10.276, 5.536], [9.383, 9.387, 5.732], [8.748, 8.987, 11.075], [9.708, 4.911, 11.817], [3.588, 1.446, 11.046], [1.238, 4.073, 5.718], [2.177, 0.593, 8.33], [4.113, 4.438, 7.509], [7.234, 0.234, 14.454], [6.049, 7.687, 5.521], [3.69, 6.954, 10.29], [2.629, 0.649, 5.139], [8.076, 9.278, 9.653], [8.076, 9.447, 13.847], [6.734, 9.429, 7.522], [9.28, 9.691, 7.337], [1.032, 0.646, 7.208], [7.595, 2.974, 10.508], [1.353, 3.003, 11.384], [1.429, 8.01, 11.036], [10.432, 10.447, 5.039], [4.257, 4.004, 5.951], [7.852, 9.625, 12.243], [7.224, 5.198, 11.98], [1.227, 9.598, 10.911], [10.125, 9.792, 10.947], [0.467, 5.274, 8.35], [4.797, 0.412, 11.23], [8.92, 7.425, 11.516], [1.763, 10.354, 12.204], [6.55, 6.152, 5.835], [5.537, 9.789, 23.149], [8.002, 8.369, 21.807], [2.987, 9.912, 23.263], [0.644, 9.892, 16.554], [10.011, 1.537, 17.83], [2.55, 10.228, 19.369], [5.038, 4.458, 19.151], [0.01, 9.94, 23.306], [9.838, 1.366, 22.953], [6.255, 1.431, 18.262], [0.329, 8.205, 21.292], [9.657, 5.25, 15.028], [9.605, 4.703, 22.82], [2.458, 1.685, 17.348], [8.049, 9.874, 19.662], [8.001, 6.525, 19.911], [4.533, 10.238, 17.747], [0.047, 5.031, 21.084], [3.098, 6.57, 23.19], [8.026, 4.518, 21.636], [4.659, 8.323, 19.006], [0.602, 3.029, 23.099], [8.471, 6.395, 23.28], [6.758, 9.974, 21.58], [9.65, 9.763, 14.235], [3.062, 8.087, 17.619], [4.388, 4.287, 17.224], [2.396, 10.012, 17.334], [5.566, 1.313, 21.344], [8.282, 8.037, 18.66], [4.241, 8.252, 22.701], [1.931, 3.025, 21.574], [3.14, 6.093, 17.134], [2.754, 8.279, 21.287], [1.643, 9.975, 21.656], [8.574, 2.566, 20.033], [4.293, 1.066, 22.954], [1.022, 3.199, 17.944], [3.994, 2.924, 19.747], [9.664, 8.044, 22.858], [0.411, 6.455, 23.162], [5.478, 7.78, 20.968], [2.832, 4.817, 21.346], [5.254, 9.907, 20.146], [5.819, 1.756, 23.961], [4.273, 1.008, 19.443], [1.411, 6.356, 15.916], [8.689, 2.975, 23.662], [6.967, 6.344, 21.763], [8.693, 4.478, 19.593], [8.077, 0.885, 22.232], [0.299, 1.002, 21.342], [4.361, 4.953, 22.855], [8.223, 1.134, 18.743], [2.279, 8.611, 14.23], [9.815, 4.518, 17.92], [1.911, 4.976, 18.188], [3.518, 3.03, 23.024], [6.264, 8.022, 17.867], [5.488, 4.938, 21.174], [5.748, 2.114, 15.434], [5.59, 6.782, 23.137], [2.771, 1.161, 21.432], [1.725, 6.479, 21.592], [6.027, 0.354, 16.456], [4.615, 6.291, 15.664], [6.05, 4.308, 23.641], [4.24, 6.315, 18.956], [9.701, 0.755, 15.944], [5.694, 2.856, 12.356], [6.466, 7.143, 15.796], [6.879, 2.822, 22.722], [6.265, 1.68, 13.692], [3.529, 0.255, 15.356], [5.033, 0.258, 12.857], [10.163, 7.576, 18.285], [0.918, 1.17, 14.602], [1.174, 4.962, 14.351], [8.307, 3.968, 14.905], [2.607, 2.077, 15.309], [8.187, 6.888, 16.879], [6.761, 4.951, 15.256], [7.608, 8.008, 14.374], [6.936, 4.328, 18.749], [3.658, 3.557, 14.514], [5.443, 8.977, 15.467], [1.262, 3.52, 15.839], [1.152, 2.87, 19.812], [10.11, 6.217, 16.822], [1.07, 9.953, 13.897], [5.11, 4.126, 15.534], [8.772, 2.451, 15.721], [8.009, 10.389, 16.934], [4.135, 9.187, 13.964]]}, "structure_after_r2SCAN": {"cell_angstrom": [10.5, 10.5, 29.0], "elements": "Si Si O O Si O Si O Si Si O O O O O O Si O O Si O O Si O O O O O Si O O O O Si O O Si Si O O Si O Si Si O O Si Si O O O O O O Si O O O O O O O Si O O Si O Si Si O O Si O O O O O O Hf O Hf O O O Hf O O O O O O O Hf O O Hf O O O Hf O Hf Hf Hf Hf O Hf O Hf Hf O Hf O O O O O Hf O O Hf Hf O O Hf Hf O O O O O O O O O Hf Hf O O O Hf O Hf Hf Ga O O O O Sn Ga Sn O O O O O O O O Sn Ga Ga O O Sn", "tags": "0101000011100001110111100100111111100110000111000101011000111001111011102221111221112111112212221111212212212112212121122121211112111222112111121111111111111111111111", "positions_angstrom": [[4.026, 0.804, 6.008], [7.216, 3.574, 11.956], [7.85, 9.579, 5.162], [8.15, 5.851, 9.633], [6.425, 9.243, 5.92], [7.815, 1.216, 8.376], [9.622, 6.257, 5.837], [5.628, 2.714, 8.655], [4.955, 7.904, 10.936], [2.648, 2.512, 10.568], [1.731, 5.484, 11.477], [0.784, 2.546, 5.317], [5.471, 4.987, 5.368], [0.204, 5.222, 5.137], [9.85, 6.064, 7.456], [6.116, 7.511, 9.848], [6.831, 1.973, 9.464], [2.028, 9.802, 9.285], [6.724, 6.075, 7.429], [6.663, 6.193, 9.054], [0.068, 4.321, 9.578], [3.498, 3.783, 10.026], [0.583, 4.394, 11.105], [9.876, 7.841, 5.49], [8.093, 5.905, 5.328], [4.457, 9.45, 10.739], [2.8, 4.302, 5.256], [1.184, 4.244, 7.33], [8.529, 5.902, 11.217], [6.148, 0.869, 10.427], [1.526, 6.345, 9.005], [1.999, 1.903, 9.23], [8.196, 2.943, 13.138], [4.681, 3.99, 8.942], [5.642, 5.077, 9.587], [3.598, 0.368, 7.541], [8.024, 10.09, 8.285], [2.16, 6.694, 10.471], [5.395, 7.812, 12.505], [4.524, 2.376, 5.852], [1.084, 0.961, 5.62], [5.212, 10.276, 5.536], [9.383, 9.387, 5.732], [8.837, 8.998, 10.945], [9.732, 4.933, 11.816], [3.667, 1.47, 11.223], [1.238, 4.073, 5.718], [2.177, 0.593, 8.33], [4.113, 4.438, 7.509], [7.52, 0.21, 14.422], [6.049, 7.687, 5.521], [3.736, 6.916, 10.496], [2.629, 0.649, 5.139], [7.901, 9.336, 9.692], [8.568, 9.539, 13.841], [6.734, 9.429, 7.522], [9.28, 9.691, 7.337], [1.032, 0.646, 7.208], [7.618, 3.008, 10.458], [1.385, 3.025, 11.512], [1.47, 7.976, 11.112], [10.432, 10.447, 5.039], [4.257, 4.004, 5.951], [8.322, 9.777, 12.257], [7.276, 5.212, 11.995], [1.262, 9.512, 10.676], [10.192, 9.638, 10.368], [0.467, 5.274, 8.35], [4.876, 0.408, 11.294], [8.93, 7.446, 11.434], [1.613, 10.458, 11.898], [6.55, 6.152, 5.835], [6.489, 9.574, 23.101], [8.955, 8.155, 21.758], [3.94, 9.698, 23.214], [1.331, 9.84, 16.659], [10.598, 1.504, 17.79], [3.221, 10.042, 19.416], [5.69, 4.289, 19.207], [0.963, 9.726, 23.257], [10.791, 1.151, 22.904], [6.874, 1.281, 18.175], [1.281, 7.996, 21.244], [10.544, 4.967, 14.753], [10.558, 4.489, 22.772], [3.179, 1.52, 17.372], [8.684, 9.628, 19.522], [8.85, 6.257, 19.799], [5.297, 9.946, 17.884], [1.062, 4.828, 21.082], [4.051, 6.355, 23.142], [8.979, 4.303, 21.588], [5.483, 8.077, 19.072], [1.555, 2.814, 23.051], [9.424, 6.181, 23.232], [7.711, 9.759, 21.531], [10.146, 9.883, 14.201], [3.81, 7.915, 17.562], [4.907, 4.113, 17.231], [3.093, 9.829, 17.445], [6.519, 1.099, 21.296], [9.082, 7.776, 18.596], [5.194, 8.038, 22.653], [2.884, 2.81, 21.525], [3.871, 5.983, 17.089], [3.707, 8.065, 21.238], [2.596, 9.761, 21.608], [9.026, 2.311, 19.953], [5.246, 0.851, 22.905], [1.611, 2.968, 17.964], [4.775, 2.69, 19.768], [10.616, 7.83, 22.809], [1.364, 6.241, 23.113], [6.505, 7.46, 20.794], [3.785, 4.603, 21.298], [5.816, 9.604, 20.394], [6.772, 1.542, 23.913], [5.045, 0.76, 19.569], [2.232, 6.26, 15.591], [9.642, 2.761, 23.613], [7.92, 6.13, 21.715], [9.198, 4.21, 19.458], [9.03, 0.671, 22.183], [1.271, 0.843, 21.292], [5.314, 4.738, 22.807], [8.815, 0.903, 18.626], [2.854, 8.663, 13.906], [10.38, 4.263, 17.845], [2.245, 5.02, 17.796], [4.47, 2.815, 22.976], [7.064, 7.699, 17.819], [6.445, 4.681, 21.1], [5.942, 2.184, 15.343], [6.543, 6.567, 23.089], [3.724, 0.946, 21.384], [2.678, 6.265, 21.544], [6.534, 0.231, 16.422], [5.379, 6.063, 15.646], [7.002, 4.094, 23.593], [4.802, 6.111, 18.972], [10.476, 0.68, 15.885], [5.842, 2.889, 12.443], [7.298, 7.006, 15.776], [7.832, 2.608, 22.674], [6.595, 1.656, 13.623], [4.346, 0.059, 15.501], [5.289, 0.255, 12.889], [10.992, 7.422, 18.257], [1.746, 0.982, 14.542], [2.014, 4.56, 14.596], [9.004, 3.821, 14.66], [3.381, 1.844, 15.376], [9.125, 6.744, 16.714], [7.551, 4.852, 15.238], [8.234, 8.048, 14.335], [7.515, 4.199, 18.51], [3.818, 3.694, 14.449], [6.054, 8.729, 15.513], [1.763, 3.071, 15.864], [2.06, 2.761, 19.737], [11.062, 5.967, 16.919], [1.577, 9.91, 13.619], [5.825, 4.151, 15.604], [9.481, 2.275, 15.382], [8.62, 10.379, 16.751], [4.768, 9.029, 14.007]]}, "run_times": ["melt and quench of 2 cells with the learned potential PET-MAD, 64 runs (166 atoms): 2,485 to 5,979 s each on 4 vCPUs (AMD EPYC, Intel Xeon).", "r²SCAN relaxation, 128 runs (166 atoms): 150 to 1,558 s each on 16 vCPUs (AMD EPYC, Intel Xeon).", "HSE06 single point, 4 runs (166 atoms): 434 to 637 s each on 16 vCPUs (AMD EPYC)."]}